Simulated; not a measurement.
{"formula": "Ba2PoI2", "space_group": "P-3m1", "property": "refractive index and optical absorption", "method": {"name": "r²SCAN+rVV10 by independent particles, moved to HSE06's gap, without excitons, local fields, phonons or spin–orbit coupling", "program": "dft", "known_error": "In our tests on 54 crystals with direct gaps over 1.2 eV, it missed the refractive index measured below the gap by 3% on average, while Abbe numbers were about a quarter too high, and absorption near the edge was often only half the measured."}, "notes": ["Local fields would lower the index and the absorption most for light polarised perpendicular to its layers. In our tests on four layered semiconductors, that index less the one within the layers was 0.2 to 0.6 too high, so a large birefringence may be half the real one, and a small one many times too small or of the wrong sign. If p, d or f levels of Po and I form a band edge, spin–orbit coupling mixes them, which can brighten a weak or forbidden transition, though not one that parity forbids.", "The onsets share the error of HSE06's gap. We have no test against measurement on compounds of Po or At, and in our tests on 56 of Tl, Pb or Bi, HSE06 without spin–orbit coupling missed the measured gap by 0.5 eV on average, and was usually too wide.", "The remaining notes are on the crystal's structure and ground state.", "Nearly all the compounds of Po from which the hull is built are copies of like elements' compounds, so a missing competing phase is likelier than usual.", "Without spin–orbit coupling, the gap in r²SCAN+rVV10 of a compound of Pb, Bi or Po can be far wider than the real one, as it is in PbTe and Bi₂Te₃.", "With spin–orbit coupling a gap in r²SCAN+rVV10 is usually too narrow, so it needn't be nearer the real one than the gap without."], "caution": "Some of these results are doubtful; see the notes after them.", "values": {"refractive_index_at_long_wavelengths": 2.11, "electronic_permittivity": 4.44, "refractive_index_at_589_nm": 2.23, "refractive_index_at_589_nm_by_polarisation": {"across c": 2.24, "along c": 2.19}, "birefringence_at_long_wavelengths": 0.041, "birefringence_at_589_nm": 0.057, "abbe_number": 12, "onset_of_direct_absorption_at_1_per_μm_eV": 3.48, "onset_above_band_gap_eV": 0.33, "onset_of_direct_absorption_at_10_per_μm_eV": 3.6, "direct_absorption_at_589_nm_per_μm": 0, "efficiency_of_an_ideal_solar_cell_0.5_μm_thick_by_direct_absorption_percent": 1.2}, "structure": {"cell": {"a": 5.159, "c": 10.417}, "sites": [["Ba", "2d", "1/3", "2/3", 0.1953], ["Po", "1a", 0, 0, 0], ["I", "2d", "1/3", "2/3", 0.6412]], "relaxed_in": "r²SCAN+rVV10", "starting_structure": "a guess, made by putting other elements into another crystal's structure, with its cell estimated from like compounds, by learned potentials and a fit to DFT's volumes"}, "ground_state": {"method": "r²SCAN+rVV10", "program": "dft", "energy_above_hull_meV_per_atom": 58, "magnetic_order": "none"}, "notes_on_the_results": {"notes": ["Every transition is moved up by 0.45 eV, which makes the least direct gap 3.47 eV, as in HSE06. The band gap in HSE06 is 3.15 eV, and without phonons nothing is absorbed between the two.", "The transition across r²SCAN+rVV10's least direct gap, at M, is weak: its Kane energy 2|p|²/m is 1.00 eV, as a mean over polarisations (0.51 across c and 2.0 along c). The first transition at that point whose mean Kane energy is 1 eV or more lies 0.04 eV higher.", "The polarisations' onsets lie close together: their spread, from where one reaches 1 per μm to where all do, is 0.02 eV.", "Up to 10 eV, the mean ε₂, smoothed by 0.1 eV, has peaks of 5.0 at 4.1 eV and 7.6 at 6.3 eV.", "Sunlight (AM1.5G) offers 1.2 mA/cm² above the band gap of 3.15 eV, of which a film 500 nm thick on a mirror, with no reflection at its front, absorbs 0.5 by direct transitions. With only the radiative loss of a perfect absorber with that gap, a film's efficiency would be 1.2%. With so indirect a gap a real film also absorbs with a phonon's help, as silicon does, and could be far more efficient.", "Spin–orbit coupling, which is left out, narrows the least direct gap by 0.59 eV, and may move the onsets by as much. A solar cell's efficiency could be far from this one."]}, "run_times": {"this_property": ["HSE06 single point with band energies (5 atoms, 75 k-points, bands at 5 k-points): 44 s on 16 vCPUs (Intel Xeon).", "r²SCAN+rVV10 single point with independent-particle optics, 2 runs (5 atoms, 72 k-points): 23 s (1 k-point for the optics, 26 empty bands) and 5.9 min (50 empty bands, k·p interpolation between the k-points) on 4 vCPUs (Intel Xeon).", "Together these used 37 vCPU-minutes."]}}